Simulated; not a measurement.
{"formula": "MoAs", "space_group": "Pnma", "property": "plasma frequency and Fermi velocity", "method": {"name": "r²SCAN", "program": "The DFT code and BoltzTraP2 26.3.1", "known_error": "In our tests on 28 metals, its plasma frequencies missed the measured ones by 13% in the median and were mostly too high, most of all in the magnets Fe and FeSn, at 1.7 and 2.6 times the measured."}, "notes": ["BoltzTraP2 interpolated the bands from 660 irreducible k-points. The sums over the Fermi surface are at 300 K, without spin–orbit coupling. The plasma frequency is Drude's, unscreened. All electrons are taken to have one mean free path λ, which isn't calculated. Correlations that make electrons heavier are left out.", "The remaining notes are on the crystal's structure and ground state.", "A real form can lie above another if it is made at high pressure or temperature. DFT can also misrank two forms, as r²SCAN puts rutile above anatase, and hcp Co above bcc."], "caution": "The crystal's structure or ground state is in some doubt; see the notes after the results.", "values": {"plasma_frequency_eV": 3.06, "rms_fermi_velocity_1e5_m_per_s": 3.38, "resistivity_times_mean_free_path_1e-16_ohm_m2": 19.0, "lowest_plasma_frequency_eV": 2.44, "highest_plasma_frequency_eV": 3.35, "resistivity_times_mean_free_path_along_best_axis_1e-16_ohm_m2": 15.5, "resistivity_times_mean_free_path_along_worst_axis_1e-16_ohm_m2": 27.4}, "structure": {"cell": {"a": 6.039, "b": 3.381, "c": 6.372}, "sites": [["Mo", "4c", 0.0143, 0.25, 0.1823], ["As", "4c", 0.1891, 0.25, 0.5698]], "relaxed_in": "r²SCAN", "starting_structure": "a calculated one from the Materials Project"}, "ground_state": {"method": "r²SCAN", "program": "dft", "energy_above_hull_meV_per_atom": 44, "magnetic_order": "none"}, "notes_on_the_results": {"notes": ["The plasma frequency is 3.35 eV along a, 3.30 along b and 2.44 along c, with a root mean square of 3.06.", "The resistivity times λ is 15.5 × 10⁻¹⁶ Ω m² along a, 17.7 along b and 27.4 along c, with a harmonic mean of 19.0.", "The remaining notes are on the crystal's structure and ground state.", "Another structure of this formula, one built by analogy with a form of MoP, in space group P-6m2, lies 6 meV per atom below the crystal."]}, "run_times": {"this_property": ["r²SCAN single point with band energies (8 atoms, 350 k-points, bands at 116 k-points): 39 s on 4 vCPUs (Intel Xeon).", "r²SCAN single point with band energies, 4 runs (8 atoms, 350 k-points): from 7 s (bands at 272 k-points) to 19 s (bands at 320 k-points) on 16 vCPUs, summing to 54 s.", "BoltzTraP2, band interpolation and Boltzmann transport, 3 runs (8 atoms, 6 bands): from 3 s (272 irreducible k-points) to 5 s (660 irreducible k-points) on 4 vCPUs (Intel Xeon), summing to 12 s.", "Together these used 18 vCPU-minutes."]}}